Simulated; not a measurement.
{"material": "amorphous SiO₂/largely crystalline HfO₂ with an oxide layer of 75% Gd and 25% V", "family": "dipole layers between amorphous silica and largely crystalline hafnia", "design": {"dopant": "V", "codopant": "Gd", "share": 75}, "added_cations_1e14_per_cm2": {"Gd": 5.44, "V": 1.81}, "method": "Learned potentials made this structure. NEP89 quenched the two films, and PET-MAD relaxed them, and then, with every mass set to 25 u, melted the middle of the stack at 5000 K, held it at 3200 K for 4.5 ps, cooled it to 1400 K in 9 ps and then to 100 K, and relaxed it. r²SCAN in VASP at 420 eV (PAW, Γ point, dipole correction) then relaxed it for up to 12 steps, towards 0.12 eV/Å. Atoms tagged 0 stayed where the potentials put them, and those tagged 2 moved as one body. A threshold shift is the vacuum step of a blank, which is the same stack with a layer of HfO₂, less this stack's. The learned potential is poor for open 4f shells, so it melted Y in place of Gd, and only the DFT relaxation tells the two apart. There Gd is trivalent, with its 4f electrons held in the core, so their levels are left out of the gap. Our DFT code has no PAW file of Eu, Gd or Yb with 4f in the core, so VASP calculated these cells. The undoped ones are our DFT code's.", "check_against_measurements": "This method missed its check: for six elements, differences between mean shifts were 0.32 V off, where 0.25 was allowed and predicting no change gives 0.44. That supports a large change's direction, and not its size. The other quantities are unchecked. Measured with Gd alone, in other stacks: about −0.35 V from a cap of unknown dose, though +0.11 V without the gate's silicon overlayer (Caraveo-Frescas et al., Applied Physics Letters, 2012). No measured shift was compared for V.", "limits": "There is no silicon channel, gate metal or fixed charge, and the layer was put at the interface by hand. The potentials have no explicit long-range electrostatics. PET-MAD's energies favour large dipoles more than r²SCAN's do, so it probably exaggerates differences between layers. The slab's free faces can set its gap. The melt's height is fixed by an assumed volume for each oxide, which the added thickness mostly repeats.", "note": "This is one small glass. Its step scatters from glass to glass by 0.6 to 1.2 V, depending on the layer, so only the mean of many is a prediction. A state's shares are of its weight inside VASP's PAW spheres, and another division would give other shares.", "zero_of_the_shifts": "The blank only adds HfO₂ to HfO₂, which should shift nothing, yet its vacuum step lies 0.26 ± 0.05 V from that of the stack with no layer, for an unknown cause. So the zero of these shifts is unsure by about that much, and those from the blank were mostly more negative than the measured ones.", "threshold_shift_of_all_cells_V": {"mean": -0.349, "standard_error": 0.066, "cells": 128, "mean_from_the_stack_with_no_layer": -0.084}, "r2SCAN": {"vacuum_step_hafnia_less_silica_eV": -0.774, "slab_gap_eV": 2.496, "highest_filled_state_shares": {"O": 0.93, "Si": 0.0, "Hf": 0.06, "Gd": 0.01, "V": 0.0}, "lowest_empty_state_shares": {"O": 0.14, "Si": 0.0, "Hf": 0.01, "Gd": 0.05, "V": 0.79}, "threshold_shift_V": -0.649, "largest_force_left_eV_per_angstrom": 0.487, "dopants": {"Gd": {"effective_coordination_number": 5.24, "oxygen_bond_angstrom": 2.272, "share_of_its_oxygens_on_Si": 0.46, "share_of_its_oxygens_on_Hf": 0.5}, "V": {"effective_coordination_number": 4.12, "oxygen_bond_angstrom": 1.744, "share_of_its_oxygens_on_Si": 0.11, "share_of_its_oxygens_on_Hf": 0.56}}, "Si_O_Si_bridges": 41, "oxygens_on_one_Si": 14, "O_O_bonds": 0}, "structure_from_the_learned_potentials": {"cell_angstrom": [10.5, 10.5, 30.0], "elements": "O O Si O O O O O O Si Si O Si Si Si O O O Si O O O Si O O O Si Si O O Si O O O Si O Si O O Si O O O O O Si O Si O Si Si O O Si Si Si O O O O O Si O O O O Si Si O O O O Hf Hf O Hf O O Hf O Hf O O Hf Hf O Hf O Hf O O O O O O Hf O O O O O Hf O Hf O O Hf Hf O O Hf O O O O O O O O O Hf O O O O Hf O O Hf Hf Hf O O Hf O Hf Hf O O O O O Hf O O O Gd V O Gd O O V O O Gd Gd O O O O O O Gd Gd O", "tags": "1000010001111101010001000001111010010001110111011001110010010001001010101112121211112221212222111111221111212121222121221211221211112222222211221111111111111111111111", "positions_angstrom": [[5.035, 4.199, 10.403], [2.27, 1.735, 8.653], [4.449, 5.534, 6.455], [8.019, 7.15, 5.463], [8.524, 3.012, 6.687], [0.366, 4.629, 10.793], [5.318, 6.712, 5.715], [0.569, 9.319, 8.903], [6.514, 10.289, 7.953], [3.095, 0.797, 9.764], [4.818, 6.453, 13.408], [5.85, 8.578, 10.001], [10.359, 9.212, 14.041], [5.622, 1.057, 11.431], [6.81, 8.898, 8.771], [0.455, 0.216, 13.942], [5.598, 1.404, 6.09], [8.32, 9.094, 9.392], [6.651, 0.181, 6.355], [6.735, 7.722, 7.661], [9.37, 0.597, 8.106], [5.047, 2.299, 12.342], [8.494, 4.187, 7.8], [1.124, 5.967, 8.578], [9.398, 8.479, 7.154], [2.342, 7.92, 7.432], [1.857, 1.486, 7.065], [9.626, 3.67, 10.433], [4.681, 1.052, 10.122], [4.964, 7.554, 12.222], [8.119, 2.53, 11.941], [7.057, 4.287, 8.5], [5.172, 4.914, 12.855], [2.818, 5.676, 6.361], [5.484, 4.293, 8.845], [1.059, 8.441, 14.859], [4.62, 2.615, 6.588], [8.17, 0.663, 5.918], [8.886, 5.684, 7.384], [9.13, 7.352, 11.933], [3.46, 5.698, 16.714], [9.29, 6.038, 12.865], [1.88, 10.378, 6.833], [3.241, 6.471, 13.903], [9.767, 2.282, 11.41], [0.692, 6.192, 10.144], [4.791, 5.529, 8.051], [4.543, 1.11, 17.108], [9.681, 1.366, 16.506], [1.972, 9.331, 8.067], [1.638, 6.504, 7.112], [8.159, 3.968, 11.109], [10.006, 8.573, 12.595], [4.458, 3.779, 11.888], [9.27, 1.555, 6.783], [6.573, 7.714, 6.041], [1.779, 6.634, 11.205], [0.367, 1.914, 6.506], [4.869, 4.063, 5.856], [9.762, 6.974, 10.43], [4.868, 2.918, 8.189], [9.285, 6.987, 6.501], [3.149, 9.836, 9.059], [7.91, 2.708, 13.5], [9.59, 3.572, 8.828], [6.321, 9.27, 5.568], [6.085, 8.532, 11.605], [9.541, 9.507, 8.41], [2.291, 0.844, 11.136], [3.066, 2.214, 6.268], [2.859, 3.765, 12.159], [0.346, 6.641, 6.11], [4.875, 4.246, 16.997], [8.453, 4.31, 20.291], [10.494, 8.75, 20.211], [3.142, 0.8, 23.0], [6.618, 0.303, 20.734], [8.392, 9.892, 22.521], [4.625, 9.929, 20.349], [6.64, 7.487, 24.534], [10.008, 1.916, 18.362], [5.936, 6.656, 14.511], [10.14, 0.705, 20.914], [6.7, 1.745, 19.119], [10.141, 6.048, 23.011], [3.138, 4.674, 24.485], [8.395, 3.383, 24.108], [7.165, 7.93, 17.24], [4.893, 8.635, 24.105], [6.657, 5.74, 20.807], [1.393, 7.164, 22.719], [4.89, 1.919, 22.714], [4.892, 7.166, 22.716], [3.14, 9.924, 24.468], [3.252, 5.876, 20.871], [8.63, 9.871, 20.442], [8.458, 5.714, 18.814], [3.557, 0.07, 16.393], [9.133, 4.02, 15.532], [10.04, 5.776, 20.928], [10.14, 7.486, 24.534], [3.142, 6.047, 23.011], [2.866, 8.881, 20.003], [1.509, 4.557, 20.401], [0.914, 3.305, 14.152], [0.736, 3.375, 17.15], [6.641, 6.05, 23.008], [4.923, 4.344, 20.372], [10.146, 2.234, 24.528], [8.44, 0.522, 18.843], [8.392, 8.638, 24.106], [3.102, 3.48, 20.092], [8.397, 4.642, 22.528], [1.396, 1.918, 22.709], [1.387, 9.89, 22.521], [3.9, 2.562, 16.713], [6.644, 9.93, 24.477], [4.769, 0.673, 18.739], [4.897, 9.891, 22.522], [10.146, 4.676, 24.485], [1.423, 10.226, 20.363], [3.142, 2.23, 24.534], [6.764, 3.107, 20.693], [9.912, 8.022, 17.444], [4.887, 4.64, 22.529], [4.891, 3.383, 24.109], [5.286, 8.245, 19.497], [6.642, 4.677, 24.479], [2.301, 6.929, 15.702], [6.723, 6.938, 19.046], [10.015, 7.032, 19.285], [5.1, 5.664, 18.689], [8.39, 7.167, 22.717], [10.144, 0.799, 23.001], [6.642, 2.236, 24.53], [1.392, 8.634, 24.106], [6.642, 0.801, 23.003], [3.144, 7.484, 24.537], [10.141, 9.928, 24.476], [8.393, 1.918, 22.715], [8.139, 8.048, 19.913], [1.271, 6.022, 18.984], [1.394, 3.382, 24.107], [1.392, 4.638, 22.526], [2.335, 8.199, 17.2], [8.216, 3.004, 18.503], [7.544, 5.212, 14.228], [0.303, 3.981, 15.651], [3.121, 0.702, 20.952], [1.44, 5.345, 12.892], [5.78, 10.074, 12.118], [5.431, 3.27, 18.66], [8.606, 7.993, 16.317], [6.43, 4.029, 15.81], [1.054, 0.521, 18.526], [3.299, 7.062, 18.889], [7.821, 2.176, 15.738], [7.186, 1.482, 11.154], [7.57, 7.897, 11.896], [8.672, 6.562, 15.555], [10.351, 3.387, 19.937], [9.023, 9.219, 15.035], [0.87, 5.622, 15.272], [1.491, 10.118, 16.526], [1.192, 1.731, 12.618], [6.189, 1.242, 16.865]]}, "structure_after_r2SCAN": {"cell_angstrom": [10.5, 10.5, 30.0], "elements": "O O Si O O O O O O Si Si O Si Si Si O O O Si O O O Si O O O Si Si O O Si O O O Si O Si O O Si O O O O O Si O Si O Si Si O O Si Si Si O O O O O Si O O O O Si Si O O O O Hf Hf O Hf O O Hf O Hf O O Hf Hf O Hf O Hf O O O O O O Hf O O O O O Hf O Hf O O Hf Hf O O Hf O O O O O O O O O Hf O O O O Hf O O Hf Hf Hf O O Hf O Hf Hf O O O O O Hf O O O Gd V O Gd O O V O O Gd Gd O O O O O O Gd Gd O", "tags": "1000010001111101010001000001111010010001110111011001110010010001001010101112121211112221212222111111221111212121222121221211221211112222222211221111111111111111111111", "positions_angstrom": [[5.104, 4.265, 10.402], [2.27, 1.735, 8.653], [4.449, 5.534, 6.455], [8.019, 7.15, 5.463], [8.524, 3.012, 6.687], [0.443, 4.74, 10.777], [5.318, 6.712, 5.715], [0.569, 9.319, 8.903], [6.514, 10.289, 7.953], [3.138, 0.8, 9.752], [4.867, 6.536, 13.544], [5.93, 8.555, 10.07], [10.633, 9.575, 13.818], [5.682, 1.177, 11.381], [6.81, 8.898, 8.771], [0.88, 0.526, 13.871], [5.598, 1.404, 6.09], [8.319, 9.112, 9.388], [6.651, 0.181, 6.355], [6.735, 7.722, 7.661], [9.37, 0.597, 8.106], [5.065, 2.395, 12.301], [8.494, 4.187, 7.8], [1.124, 5.967, 8.578], [9.398, 8.479, 7.154], [2.342, 7.92, 7.432], [1.857, 1.486, 7.065], [9.696, 3.814, 10.407], [4.731, 1.066, 10.082], [5.247, 7.72, 12.501], [8.185, 2.674, 11.864], [7.057, 4.287, 8.5], [5.155, 5.06, 12.836], [2.818, 5.676, 6.361], [5.484, 4.293, 8.845], [1.179, 8.587, 14.555], [4.62, 2.615, 6.588], [8.17, 0.663, 5.918], [8.886, 5.684, 7.384], [9.371, 7.622, 11.869], [3.74, 6.289, 16.627], [9.705, 6.346, 12.813], [1.88, 10.378, 6.833], [3.301, 6.708, 13.932], [9.808, 2.402, 11.326], [0.786, 6.297, 10.135], [4.791, 5.529, 8.051], [4.924, 1.833, 16.915], [10.43, 2.217, 16.316], [1.972, 9.331, 8.067], [1.638, 6.504, 7.112], [8.264, 4.18, 11.136], [10.135, 8.992, 12.378], [4.499, 3.894, 11.879], [9.27, 1.555, 6.783], [6.573, 7.714, 6.041], [1.894, 6.782, 11.142], [0.367, 1.914, 6.506], [4.869, 4.063, 5.856], [9.882, 7.137, 10.36], [4.868, 2.918, 8.189], [9.285, 6.987, 6.501], [3.149, 9.836, 9.059], [8.061, 2.816, 13.422], [9.59, 3.572, 8.828], [6.321, 9.27, 5.568], [6.264, 8.645, 11.666], [9.541, 9.507, 8.41], [2.379, 0.852, 11.136], [3.066, 2.214, 6.268], [2.898, 3.897, 12.047], [0.346, 6.641, 6.11], [5.34, 4.979, 16.671], [8.872, 5.03, 20.052], [10.908, 9.48, 19.9], [3.58, 1.559, 22.688], [7.077, 1.056, 20.44], [8.83, 10.65, 22.209], [5.054, 10.661, 20.08], [7.078, 8.245, 24.222], [10.526, 2.606, 18.399], [5.881, 6.508, 14.774], [10.569, 1.471, 20.526], [7.11, 2.488, 18.87], [10.579, 6.806, 22.699], [3.576, 5.432, 24.173], [8.833, 4.142, 23.795], [7.509, 8.642, 16.974], [5.331, 9.393, 23.793], [7.076, 6.497, 20.54], [1.831, 7.922, 22.407], [5.328, 2.677, 22.402], [5.33, 7.924, 22.404], [3.578, 10.683, 24.156], [3.673, 6.615, 20.56], [9.049, 10.602, 20.116], [8.871, 6.416, 18.572], [3.928, 0.788, 16.225], [9.426, 4.39, 15.344], [10.486, 6.529, 20.641], [10.578, 8.244, 24.222], [3.58, 6.806, 22.699], [3.332, 9.605, 19.72], [1.956, 5.303, 20.099], [1.297, 3.505, 14.214], [1.121, 4.09, 17.382], [7.079, 6.809, 22.696], [5.355, 5.071, 20.069], [10.584, 2.992, 24.216], [8.856, 1.194, 18.47], [8.83, 9.396, 23.794], [3.547, 4.224, 19.815], [8.835, 5.401, 22.216], [1.834, 2.676, 22.397], [1.825, 10.648, 22.209], [4.354, 3.294, 16.444], [7.082, 10.688, 24.165], [5.114, 1.466, 18.561], [5.335, 10.649, 22.21], [10.584, 5.434, 24.173], [1.886, 10.886, 20.08], [3.58, 2.989, 24.222], [7.138, 3.865, 20.446], [10.288, 8.487, 17.092], [5.325, 5.398, 22.216], [5.329, 4.142, 23.797], [5.756, 8.994, 19.244], [7.08, 5.435, 24.167], [2.315, 7.276, 15.702], [7.15, 7.658, 18.814], [10.432, 7.737, 19.023], [5.598, 6.382, 18.367], [8.828, 7.925, 22.405], [10.582, 1.557, 22.689], [7.08, 2.995, 24.218], [1.83, 9.392, 23.793], [7.08, 1.559, 22.69], [3.582, 8.242, 24.225], [10.579, 10.686, 24.164], [8.831, 2.676, 22.402], [8.586, 8.784, 19.605], [1.679, 6.75, 18.681], [1.832, 4.141, 23.795], [1.83, 5.397, 22.214], [2.596, 8.823, 16.901], [8.718, 3.664, 18.403], [7.818, 5.455, 14.102], [0.567, 4.081, 15.72], [3.532, 1.418, 20.674], [1.519, 5.623, 12.969], [5.987, 10.218, 12.076], [5.884, 4.004, 18.365], [8.919, 8.525, 16.033], [6.947, 4.291, 15.705], [1.521, 1.172, 18.264], [3.767, 7.784, 18.561], [8.291, 2.444, 15.616], [7.204, 1.712, 11.034], [7.758, 7.999, 11.943], [8.785, 7.081, 15.238], [10.773, 4.1, 19.881], [9.271, 9.8, 14.788], [1.064, 5.788, 15.307], [1.868, 10.781, 16.221], [1.37, 2.101, 12.442], [6.572, 1.779, 16.73]]}, "run_times": ["melt and quench of 2 cells with the learned potential PET-MAD, 64 runs (166 atoms): 2,123 to 7,068 s each on 4 vCPUs (AMD EPYC, Intel Xeon).", "r²SCAN relaxation in VASP, 128 runs (166 atoms): 1,186 to 7,533 s each on 16 vCPUs (AMD EPYC, Intel Xeon).", "HSE06 single point in VASP, 4 runs (166 atoms): 1,596 to 2,105 s each on 16 vCPUs (AMD EPYC)."]}